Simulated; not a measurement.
{"formula": "CdGeP2", "space_group": "I-42d", "property": "point defect", "of": {"defect": "P on Cd's site"}, "method": {"name": "r²SCAN supercell at one k-point, searched from several starting structures in PBEsol, corrected for its size, and set against HSE06's band edges", "program": "VASP 6.6.1, with our DFT code for the band edges and the permittivity, and pydefect 0.10.1 for the correction", "known_error": "This sort of defect wasn't checked systematically, but donors' levels deeper than 0.1 eV were 0.4 eV from measured ones on average, and anion vacancies' 0.6 eV; formation energies were 0.5 eV off for Schottky and Frenkel pairs, nearly all in halides, and a like calculation of neutral oxygen vacancies was 0.8 eV off."}, "notes": ["Charges from +3 to −3 were calculated, in a supercell of 48 atoms whose images lie 10.6 Å apart. There, at one mean-value k-point, away from Γ, VASP relaxed 27 defect structures with PBEsol, and then, with r²SCAN, the best at each charge that the defect held. A relaxation stops, often at its first step in the second functional, once it is predicted to gain under 4 meV more in the first or 8 meV in the second, and that gain is counted. One that runs out of steps may have up to 50 meV left. The size correction (after Kumagai and Oba) uses a static permittivity of 13.2 to 13.3 by axis.", "The remaining notes are on the crystal's structure and ground state.", "The gap in r²SCAN is typically 20 to 30% too narrow, by our tests."], "caution": "Some of these results are doubtful; see the notes after them.", "values": {"host_band_gap_eV": 1.67, "stable_charges": [2, 1, 0, -1], "transition_levels": [{"charges": "+2/+1", "above_valence_band_eV": 0.17, "below_conduction_band_eV": 1.5}, {"charges": "+1/0", "above_valence_band_eV": 0.86, "below_conduction_band_eV": 0.81}, {"charges": "0/-1", "above_valence_band_eV": 1.12, "below_conduction_band_eV": 0.54}], "formation_energy_with_fermi_level_at_valence_band_top_eV": {"+3": 1.04, "+2": 0.95, "+1": 1.12, "0": 1.98, "-1": 3.11, "-2": 5.18, "-3": 6.89}, "formation_energy_with_fermi_level_in_mid_gap_eV": 1.95, "growth_for_these_energies": {"favours_the_defect": "most", "chemical_potentials_from_elements_at_0_K_eV": {"P": -0.03, "Cd": -0.61}, "in_equilibrium_with": ["solid CdP₄ from the Materials Project", "solid GeP from the Materials Project"]}, "opposite_growth": {"chemical_potentials_from_elements_at_0_K_eV": {"P": -0.32, "Cd": -0.04}, "in_equilibrium_with": ["elemental Ge", "solid Cd₃P₂ from the Materials Project"], "adds_to_formation_energy_eV": 0.87}, "unpaired_electrons": {"+2": 1, "+1": 0, "0": 1, "-1": 0}, "capture_of_a_carrier": {"charge_before": 0, "captures": "hole", "zero_phonon_line_eV": 0.86, "relaxation_energy_eV": 0.37, "mean_phonon_energy_meV": 22, "huang_rhys_factor": 16.8, "classical_barrier_to_nonradiative_capture_eV": 0.17, "emission_peak_if_radiative_eV": 0.5, "emission_width_at_300_K_eV": 0.33}}, "structure": {"cell": {"a": 5.76, "c": 10.828}, "sites": [["Cd", "4a", 0, 0, 0], ["Ge", "4b", 0, 0, 0.5], ["P", "8d", 0.2834, 0.25, 0.125]], "relaxed_in": "r²SCAN", "starting_structure": "a measured one from the Crystallography Open Database"}, "ground_state": {"method": "r²SCAN", "program": "our DFT code", "energy_above_hull_meV_per_atom": 0, "magnetic_order": "none"}, "notes_on_the_results": {"notes": ["Aligned by the mean electrostatic potential, HSE06's valence-band top lies 0.26 eV below r²SCAN's, and its conduction-band bottom 0.15 eV above r²SCAN's, whose gap is 1.26 eV with the supercell's settings. Unless it is said below, a deep level stays put while those edges move, so its depth changes by that edge's shift.", "At a charge of +2, with one unpaired electron and 64% of the atoms' spin on three P, it has 4 P at 2.31 to 2.47 Å, where Cd had 4 P at 2.56 Å. At a charge of +1, it has 4 P at 2.32 to 2.49 Å, where Cd had 4 P at 2.56 Å, and lies 0.3 Å off the site. At a charge of 0, with one unpaired electron and 60% of the atoms' spin on two P, it has 4 P at 2.24 to 2.73 Å, where Cd had 4 P at 2.56 Å, and lies 0.4 Å off the site. At a charge of −1, it has 3 P at 2.16 to 2.54 Å, where Cd had 4 P at 2.56 Å, and lies 0.6 Å off the site.", "At a charge of −3 it or the atoms near it can rearrange, but the best such structure that was found misses being stable by 0.44 eV where it comes nearest: it has 4 P at 2.19 to 2.45 Å, where Cd had 4 P at 2.56 Å, and lies 0.7 Å off the site, and one P atom has moved 1.1 Å towards the defect's site.", "At a charge of 0 the defect can capture a hole from the valence-band top, which frees 0.86 eV. The atoms then move, by 4.0 amu^½ Å in mass-weighted distance, and give 0.37 eV to phonons, so the emission peaks at 0.50 eV. Of that relaxation, 0.02 eV is the correction for the cell's size, mostly for the ions' polarisation beyond it. The motion and its forces are only those within the cell. By the forces that set off that motion, the phonons' mean energy is 22 meV, and so the Huang–Rhys factor is 17. That makes the band 0.21 eV wide at half its height in the cold, and 0.33 eV at 300 K. The two states' parabolas cross 0.17 eV up, which is the classical barrier to capture without light. Any error in HSE06's gap passes into these energies. Stiff modes rule the phonons' mean energy, so the Huang–Rhys factor is a lower bound. In our tests in GaN, this method's emission peaks were 0.15 to 0.9 eV too low.", "That near the valence-band top, and at so high a charge, (+2/+1) may not lie in the gap at all, given the error of the correction for the cell's size.", "At a charge of +3, where it isn't stable, the last carriers may be the band's own, which only so small a cell holds near the defect. The level (+2/+1) lies inside r²SCAN's own valence band, and would leave the gap if it moved with that edge to HSE06's. Places off the site weren't searched at a charge of +3, and so small an ion may lie lower at one. Only the nearest neighbours are listed, so longer bonds may be left out."]}, "run_times": {"this_property": ["Our DFT code, r²SCAN single point (8 atoms, 75 k-points): 7 s on 4 vCPUs (Intel Xeon).", "Our DFT code, HSE06 single point with band energies (8 atoms, 75 k-points, bands at 3 k-points): 31 s on 16 vCPUs (AMD EPYC).", "Our DFT code, r²SCAN single point with band energies (8 atoms, 5×5×5 k-mesh, bands at 4 k-points): 11 s on 4 vCPUs (Intel Xeon).", "Our DFT code, r²SCAN DFPT Γ-point phonons, permittivity and Born charges with their ground state (8 atoms, 147 k-points, 256-point k-mesh for the field's response in a reduced basis): 2.2 min on 16 vCPUs (AMD EPYC).", "Our DFT code, r²SCAN DFPT permittivity and Born charges with their ground state (8 atoms, 600 k-points, 1,152-point non-uniform k-mesh for the field's response in a reduced basis): 15 min on 16 vCPUs (Intel Xeon).", "pydefect, finite-size charge corrections, 32 runs: 2 to 4 s each on 4 vCPUs (Intel Xeon), summing to 69 s.", "Its runs, timed or not, include those on the perfect crystal, and any on an element, but not those behind its hull of competing phases."]}}